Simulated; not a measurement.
{"formula": "ScCoIn2", "space_group": "Cmcm", "property": "magnetic ordering temperature, exchange couplings and magnons", "method": {"name": "r²SCAN linear response, with a classical Monte Carlo", "program": "The DFT code and UppASD 6.0.2"}, "notes": ["These values belong to the calculated collinear order, which may well not be the real one, and another order would have others.", "The spins are turned slightly, with all the electrons free to relax, and the energy is mapped on E = −Σ J e·e over pairs of unit vectors, so a positive J favours parallel spins.", "The model leaves out anisotropy, which can hold a collinear order against a small gain.", "The Curie–Weiss temperature is much rougher than an ordering temperature, and can have the wrong sign where couplings compete.", "A coupling's neighbours are the number of such pairs that an atom of its first site has, on average.", "The remaining notes are on the crystal's structure and ground state.", "r²SCAN puts the magnetic metals Cr, Fe and Co too low in energy beside many of their compounds, so one that has been made can seem unstable, most of all where that element is among its competing phases.", "A non-collinear magnetic order, of which none was calculated, may be lower.", "r²SCAN can give a metal moments that are too large, or that the real one lacks, and can choose the wrong order."], "caution": "Some of these results are doubtful; see the notes after them.", "structure": {"cell": {"a": 3.431, "b": 10.595, "c": 8.398}, "sites": [["Sc", "4c", 0, 0.0641, 0.25], ["Co", "4c", 0, 0.7601, 0.25], ["In", "8f", 0, 0.3619, 0.044]], "relaxed_in": "r²SCAN", "starting_structure": "a guess, made by putting other elements into a known structure and scaling its cell"}, "values": {"neel_temperature_K": null, "mean_field_temperature_K": null, "curie_weiss_temperature_K": 200, "model_keeps_the_order": false, "magnon_bandwidth_meV": null, "mean_spins_with_what_they_induce_μB": {"Co": 0.9}, "chief_couplings": [{"pair": "Co–Co", "distance_Å": 3.43, "neighbours": 2, "spins": "parallel", "J_meV": 35.5}, {"pair": "Co–Co", "distance_Å": 4.54, "neighbours": 4, "spins": "opposed", "J_meV": -3.0}, {"pair": "Co–Co", "distance_Å": 5.57, "neighbours": 4, "spins": "parallel", "J_meV": -1.9}, {"pair": "Co–Co", "distance_Å": 6.86, "neighbours": 2, "spins": "parallel", "J_meV": 4.8}, {"pair": "Co–Co", "distance_Å": 6.93, "neighbours": 2, "spins": "opposed", "J_meV": -7.8}, {"pair": "Co–Co", "distance_Å": 7.73, "neighbours": 4, "spins": "opposed", "J_meV": -1.3}]}, "ground_state": {"method": "r²SCAN", "program": "dft", "energy_above_hull_meV_per_atom": 87, "magnetic_order": "antiferromagnetic"}, "notes_on_the_results": {"notes": ["In this calculation it is a metal. The moment on Sc (0.14 μB) counts as induced, and not as a spin. Induced moments are by Hirshfeld's partitioning.", "All of one atom's couplings add up to: Co +101 meV. In such a sum each counts as positive where it favours this order. The model fades them out between 12 and 24 Å, and each sum is of the faded ones, though the chief couplings are given whole. In the model, parallel spins lie 25 meV per spin above this order, with the structure held.", "Cooled in UppASD, the model ends in a spiral or canted state, 6.9 meV per spin below this order. That gain is 12.0% of the cooled state's energy. In that state the Co–Co pairs at 4.54 Å that are opposed in this order have a mean cosine of +0.81, and the Co–Co pairs at 5.57 Å that are parallel in this order have a mean cosine of −0.96.", "In a classical Monte Carlo (UppASD) the cooled state orders at 279 K, against 445 K in mean field. Since that state isn't the collinear order that was calculated, neither of its temperatures is given as a value. Couplings from small turns may not hold so far from the calculated order, so they suggest only that turning some spins would lower it. In one direction its order has next to no stiffness, since its layers or chains are hardly coupled or since couplings cancel, and a lone layer or chain of such spins never quite orders. So the Monte Carlo's figure is only an estimate: the temperature at which the order spreads across the finite sample that was simulated, or across one of its layers. Whether and where the real crystal orders would depend on its anisotropy and on quantum fluctuations, which are left out.", "The response is on a k-mesh of 648 points, with a smearing of 0.1 eV.", "A metal's distant couplings converge slowly. In our test on 142 metals of up to 16 atoms, by the force theorem, a k-mesh 1.5 times as fine, with the couplings faded out by 36 Å, changed the mean-field temperature by a median 1%. It changed those stiffnesses and magnon speeds that we would give as values by a median 3%, and one in ten by over 14%, and it reversed the order's stability against small turns in 9 of the metals.", "The remaining notes are on the crystal's structure and ground state.", "The crystal's relaxation moved far from the starting structure."]}, "run_times": {"this_property": ["r²SCAN single point (8 atoms, 96 k-points, spin-polarised, light settings): 11 s on 4 vCPUs (Intel Xeon).", "r²SCAN single point with exchange couplings (8 atoms, 648 k-points, spin-polarised): 11 min on 8 vCPUs (Intel Xeon).", "UppASD, classical Heisenberg Monte Carlo temperature scan with the model's ground state (2 spins and 760 couplings per cell, supercells of some thousands of spins): 16 min on 2 vCPUs (Intel Xeon).", "Together these used 2.0 vCPU-hours."]}}